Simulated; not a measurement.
{"formula": "CoNiPd2", "space_group": "P-1", "property": "plasma frequency and Fermi velocity", "method": {"name": "r²SCAN", "program": "The DFT code and BoltzTraP2 26.3.1", "known_error": "In our tests on 28 metals, its plasma frequencies missed the measured ones by 13% in the median and were mostly too high, most of all in the magnets Fe and FeSn, at 1.7 and 2.6 times the measured."}, "notes": ["BoltzTraP2 interpolated the bands from 7724 irreducible k-points. The sums over the Fermi surface are at 300 K, without spin–orbit coupling. The plasma frequency is Drude's, unscreened. All electrons are taken to have one mean free path λ, which isn't calculated. Correlations that make electrons heavier are left out.", "These are the figures of the magnetic order that is given, and can change much with that order.", "The remaining notes are on the crystal's structure and ground state.", "r²SCAN puts the magnetic metals Cr, Fe and Co too low in energy beside many of their compounds, so one that has been made can seem unstable, most of all where that element is among its competing phases.", "r²SCAN can give a metal moments that are too large, or that the real one lacks, and can choose the wrong order."], "values": {"plasma_frequency_eV": 5.53, "rms_fermi_velocity_1e5_m_per_s": 4.33, "resistivity_times_mean_free_path_1e-16_ohm_m2": 9.45, "lowest_plasma_frequency_eV": 5.1, "highest_plasma_frequency_eV": 5.81, "resistivity_times_mean_free_path_along_best_axis_1e-16_ohm_m2": 7.85, "resistivity_times_mean_free_path_along_worst_axis_1e-16_ohm_m2": 12.5, "spin_polarisation_of_current_percent": 55}, "structure": {"cell": {"a": 4.737, "b": 5.207, "c": 5.206, "alpha": 63.26, "beta": 84.92, "gamma": 66.66}, "sites": [["Co", "2i", 0.2195, 0.0024, 0.3602], ["Ni", "2i", 0.2211, 0.5037, 0.8605], ["Pd", "2i", 0.2715, 0.9796, 0.8642], ["Pd", "2i", 0.2718, 0.4779, 0.3628]], "relaxed_in": "r²SCAN", "starting_structure": "a calculated one from the Alexandria database"}, "ground_state": {"method": "r²SCAN", "program": "dft", "energy_above_hull_meV_per_atom": 49, "magnetic_order": "ferromagnetic"}, "notes_on_the_results": {"notes": ["The plasma frequency is 5.81 eV at 19° from b, 5.66 at 19° from the normal to the ab plane and 5.10 at 7° from the normal to the bc plane, with a root mean square of 5.53.", "The resistivity times λ is 7.85 × 10⁻¹⁶ Ω m² at 14° from [011], 9.09 at 10° from [01−1] and 12.5 at 9° from the normal to the bc plane, with a harmonic mean of 9.45.", "The mean plasma frequency is 4.87 eV for the majority spin and 2.63 eV for the minority spin, which add in squares. In these sums the two spins have 0.13 and 0.69 states per eV and atom, with root-mean-square velocities of 9.65 and 2.24 × 10⁵ m/s. With one relaxation time, the current's spin polarisation is 55%, in favour of the majority spin."]}, "run_times": {"this_property": ["r²SCAN single point with band energies, 30 runs (8 atoms, 880 k-points, spin-polarised): from 36 s (bands at 454 k-points) to 1.9 min (bands at 334 k-points) on 16 vCPUs, summing to 28 min.", "BoltzTraP2, band interpolation and Boltzmann transport, 3 runs (8 atoms, 15 bands): from 33 s (361 irreducible k-points) to 74 s (2,738 irreducible k-points) on 4 vCPUs, summing to 2.4 min.", "BoltzTraP2, band interpolation and Boltzmann transport (8 atoms, 15 bands, 7,724 irreducible k-points): 2.6 min on 32 vCPUs (AMD EPYC).", "Together these used 9.0 vCPU-hours."]}}